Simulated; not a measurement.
{"formula": "Na4P4O12·4H2O", "space_group": "P-1", "property": "spin–orbit splittings at the band edges", "method": {"name": "r²SCAN with spin–orbit coupling", "program": "dft", "known_error": "In our tests on 11 semiconductors with no atom heavier than tellurium, r²SCAN's split-off energies were typically 5% under the measured ones (in Carrier and Wei, arXiv:cond-mat/0403409), while its gaps are usually too narrow, and its spin splittings have had only one test against measurement (Sakano et al., arXiv:1205.3005)."}, "notes": ["The bands, and so the gap, were made self-consistent with spin–orbit coupling, with no atom moved.", "The crystal has an inversion, which with time reversal keeps every level twofold, so no band's spins are split.", "Coordinates of k are in the reciprocal axes of the conventional cell.", "The remaining notes are on the crystal's structure and ground state.", "A real form can lie above another if it is made at high pressure or temperature. DFT can also misrank two forms, as r²SCAN puts rutile above anatase, and hcp Co above bcc.", "The gap in r²SCAN is typically 20 to 30% too narrow, by our tests."], "values": {"r²SCAN_gap_without_the_coupling_eV": 5.96, "r²SCAN_gap_with_the_coupling_eV": 5.96, "valence_top_at": "near k = (0, 0.5, −0.42)", "conduction_bottom_at": "Γ", "valence_spin_splitting_meV": 0, "valence_spin_splitting_coefficient_α_eV_Å": 0, "conduction_spin_splitting_meV": 0, "conduction_spin_splitting_coefficient_α_eV_Å": 0}, "structure": {"cell": {"a": 6.319, "b": 6.64, "c": 9.478, "alpha": 93.38, "beta": 103.51, "gamma": 107.63}, "sites": [["Na", "2i", 0.0709, 0.1696, 0.3683], ["Na", "2i", 0.2592, 0.4435, 0.0938], ["H", "2i", 0.1706, 0.8711, 0.0682], ["H", "2i", 0.2084, 0.7854, 0.926], ["H", "2i", 0.2108, 0.3402, 0.7724], ["H", "2i", 0.3295, 0.1932, 0.8469], ["P", "2i", 0.2475, 0.7266, 0.4103], ["P", "2i", 0.489, 0.9019, 0.7142], ["O", "2i", 0.0716, 0.8316, 0.4179], ["O", "2i", 0.1447, 0.7379, 0.0076], ["O", "2i", 0.1773, 0.5122, 0.3257], ["O", "2i", 0.3006, 0.9055, 0.7831], ["O", "2i", 0.2957, 0.1263, 0.1985], ["O", "2i", 0.3269, 0.3392, 0.8594], ["O", "2i", 0.3904, 0.7186, 0.5741], ["O", "2i", 0.4556, 0.8806, 0.356]], "relaxed_in": "r²SCAN", "starting_structure": "a measured one from the Crystallography Open Database"}, "ground_state": {"method": "r²SCAN", "program": "dft", "energy_above_hull_meV_per_atom": 31, "magnetic_order": "none"}, "notes_on_the_results": {"notes": ["Without the coupling, neither edge is a threefold level that lies clear of the other bands, so no split-off energy is given.", "The remaining notes are on the crystal's structure and ground state.", "The crystal lies 31 meV per atom above another structure of this formula, a measured one (COD 8000213) in space group P2_1/c."]}, "run_times": {"this_property": ["r²SCAN+SOC single point with band energies (32 atoms, 24 k-points, with a search for the band edges over many further k-points): 23 s on 16 vCPUs (AMD EPYC)."]}}